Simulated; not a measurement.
{"formula": "Co3AlSi5", "space_group": "C2/c", "property": "Bader charges", "method": {"name": "r²SCAN, with Bader's analysis of the density", "program": "our DFT code", "known_error": "In our tests on over 100 crystals, our DFT code's and VASP's mean charges of an element differed by 0.01 e in the median, and by about 0.3 e at most, in perchlorates, where our DFT code's match a calculation with all the electrons."}, "notes": ["Sites are numbered by element in the order of the structure's list, and are given only where an element's atoms differ by 0.05 e or more.", "A Bader charge is not an oxidation state: in a salt it's usually smaller, and in an alloy it also counts how the atoms share the space.", "Our own script averages the atoms' charges, and gives any maximum of the density on a bond between two like atoms of a non-metal or metalloid to those atoms.", "Electrons between the atoms, as in an electride, count as an atom's unless the density has a maximum there.", "The remaining notes are on the crystal's structure and ground state.", "r²SCAN puts the magnetic metals Cr, Fe and Co too low in energy beside many of their compounds, so one that has been made can seem unstable, most of all where that element is among its competing phases."], "structure": {"cell": {"a": 12.018, "b": 5.358, "c": 7.588, "beta": 108.71}, "sites": [["Co", "4a", 0, 0, 0], ["Co", "8f", 0.1711, 0.4925, 0.3363], ["Al", "4e", 0, 0.7439, 0.25], ["Si", "4e", 0, 0.2491, 0.25], ["Si", "8f", 0.1653, 0.2537, 0.584], ["Si", "8f", 0.1669, 0.2502, 0.0833]], "relaxed_in": "r²SCAN", "starting_structure": "a calculated one from the Alexandria database"}, "values": {"mean_charges_e": {"Co": -1.33, "Al": 2.16, "Si": 0.37}, "charges_of_unlike_sites_e": {"Co1": -1.44, "Co2": -1.27, "Si1": 0.21, "Si2": 0.44, "Si3": 0.37}, "mean_basin_volumes_Å3": {"Co": 14.8, "Al": 5.0, "Si": 13.3}}, "ground_state": {"method": "r²SCAN", "program": "our DFT code", "energy_above_hull_meV_per_atom": 32, "magnetic_order": "none"}, "run_times": {"this_property": ["Our DFT code, r²SCAN single point with Bader charges (18 atoms, 432 k-points): 24 s on 16 vCPUs (AMD EPYC)."]}}